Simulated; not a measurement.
{"formula": "MnFe2AuN", "space_group": "P4/mmm", "property": "magnetocrystalline anisotropy and orbital moments", "method": {"name": "r²SCAN with spin–orbit coupling, in the projected form, by second variation, summed by tetrahedra, without the spins' canting", "program": "dft", "known_error": "On 20 ferromagnetic metals in our tests, given their measured structures and orders, it had the measured easy direction for 16 and the anisotropy constant within a factor of two for 10, but another order can reverse its sign. r²SCAN has no unique form for spins that can tilt. On 60 random magnets with small cells, in the DFT code but with smearing, older PAW data and coarser k-meshes, the spin–orbit part in its multicollinear form, which we trust less, differed from the projected form's by a median of 21%, and had the other sign for 6."}, "notes": ["The anisotropy field is 2K/M, the magnetic hardness is √(K/μ₀M²), and the bound on the energy product is for a coercivity as large as that field.", "With so heavy an element, second variation can be a third off a self-consistent result.", "The anisotropy is for 0 K, and includes the dipolar energy. We haven't tested the orbital moments against measurements.", "The remaining notes are on the crystal's structure and ground state.", "r²SCAN can give a metal moments that are too large, or that the real one lacks, and can choose the wrong order."], "values": {"anisotropy_constant_MJ_per_m3": 2.66, "anisotropy_energy_meV_per_magnetic_atom": 0.33, "easy_axis": "c", "direction_is_clear_of_the_k_point_error": true, "anisotropy_field_T": 3.9, "magnetic_hardness_parameter": 1.05, "bound_on_the_energy_product_kJ_per_m3": 599, "spin_magnetisation_T": 1.74, "orbital_moments_μB": {"spins along c": {"Mn": 0.005, "Fe": 0.063, "Au": 0.056}, "spins along a": {"Mn": 0.01, "Fe": 0.054, "Au": 0.057}}}, "structure": {"cell": {"a": 3.85, "c": 4.076}, "sites": [["Mn", "1a", 0, 0, 0], ["Fe", "2e", 0, 0.5, 0.5], ["Au", "1c", 0.5, 0.5, 0], ["N", "1b", 0, 0, 0.5]], "relaxed_in": "r²SCAN", "starting_structure": "a calculated one from the Open Quantum Materials Database"}, "ground_state": {"method": "r²SCAN", "program": "dft", "energy_above_hull_meV_per_atom": 34, "magnetic_order": "ferromagnetic"}, "notes_on_the_results": {"notes": ["Spin–orbit coupling is added to the collinear state by second variation. In r²SCAN the spin moments within atomic spheres are Mn 3.26, Fe 2.56, Au 0.10 μB. The magnetic atoms are taken to be those of Mn and Fe.", "The easy axis is c. Spins at right angles to it, along a, cost 0.335 meV per magnetic atom more, so K = 2.66 MJ/m³, to within about 0.25 from the k-points and how they are summed.", "In meV per magnetic atom, the energy along a less that along c is made of +0.260 from spin–orbit coupling in second variation with smearing, +0.064 from removing the smearing and +0.011 from the dipolar fields between the atoms (without a sample's shape). Half the change in each element's spin–orbit energy is Mn −0.030, Fe +0.200, Au +0.083, N +0.003. That splits what two elements cause together equally between them, and would add up to the first part if second order were exact.", "Orbital moments are means over a site's atoms, projected on orthogonalised (Löwdin) atomic orbitals, in second variation, and positive where parallel to the atom's spin.", "The dipolar part is summed over the spin density of the run without spin–orbit coupling. It leaves out each atom's field on itself, taking an atom to be all the points that lie nearest to it. With touching spheres as the atoms, it would be +0.009 meV per magnetic atom, in place of +0.011.", "In its projected form, r²SCAN sees the spin density only along the direction that is being tested, so a tilt of the spins away from that direction has no exchange field. Symmetry lets the spins cant when they lie along some of these directions. The projected form leaves out the energy of that canting, which can exceed the whole anisotropy, and reverse its sign.", "The finest k-mesh has 18,522 points. The directions' energies are summed on it by tetrahedra, which have no smearing but converge more slowly with the k-mesh. The density, the spin and orbital moments and the elements' shares have a Gaussian smearing of 0.1 eV. The PAW data and the cutoff, of 561 eV, are the defaults of the DFT code."]}, "run_times": {"this_property": ["r²SCAN single point (5 atoms, 686 k-points, spin-polarised): 34 s on 4 vCPUs (Intel Xeon).", "NumPy and SciPy, dipolar sum over the spin density: 4 s on 4 vCPUs (Intel Xeon).", "r²SCAN single point with force-theorem magnetic anisotropy, continued from the converged state, 2 runs (5 atoms, 686 k-points, spin-polarised): 4.2 min (5,488-point k-mesh for the non-self-consistent bands) and 4.2 min (18,522-point k-mesh for the non-self-consistent bands) on 4 vCPUs (Intel Xeon).", "Together these used 36 vCPU-minutes."]}}